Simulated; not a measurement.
{"series": "The cleavage of D0₂₃ ZrAl3", "what_changes": "the plane", "about": "These values are gathered from the members' own records, and the series may have further members that aren't given here. A pair of members is compared in the methods that have both. The methods disagree on it if two put it in opposite orders, each by more than any stated margin, and it's otherwise too close to tell if one is within that margin. Signs are counted likewise. A percentage is null where the mean size is within the margin. Agreement between methods doesn't show that they're right.", "quantities": [{"quantity": "the lowest relaxed work of separation, in J/m²", "methods_and_checks": ["The work of separation is the energy to part the crystal at a cut, per unit area, and so is the sum of the two new faces' energies. The rigid one moves the two sides apart with no atom relaxed, and the traction is its slope with the opening. r²SCAN relaxed a member in VASP 6.6.1 (a patched build), and any other functional is a single point on its structures, strained to its own lattice but for HSE06 and r²SCAN+rVV10. The main method missed its check against published measurements, most of them taken from abstracts or at second hand: Griffith's toughness was off by 64% (1.3 MPa√m) at the median of 12 measured planes of metallic crystals, and too low in 9, as plastic flow adds to the real one, and the order was right in 60% of the pairs whose measurements differ by over 30%. The plane of lowest toughness was one that is seen to cleave most readily in 36 of 47 crystals."], "members": [{"member": "(0 0 1)", "note": "From either of two starts, a single point for PBEsol's value kept under half the moments of the state that it repeats, so it may be another magnetic state's. From either of two starts, a single point for RPBE's value kept under half the moments of the state that it repeats, so it may be another magnetic state's. r²SCAN gave the host's atoms at the faces moments of up to 0.12 μB, though the crystal isn't a magnet. It tends to overstate metals' magnetism.", "r2SCAN": 3.39, "PBEsol": 3.5, "RPBE": 2.93, "r2SCAN+rVV10": 3.73}, {"member": "(1 0 1)", "r2SCAN": 3.6, "PBEsol": 3.77, "RPBE": 3.12, "r2SCAN+rVV10": 3.95}, {"member": "(1 1 0)", "note": "No wider cell was searched. From either of two starts, a single point for PBEsol's value kept under half the moments of the state that it repeats, so it may be another magnetic state's. r²SCAN gave the host's atoms at the faces moments of up to 0.18 μB, though the crystal isn't a magnet. It tends to overstate metals' magnetism.", "r2SCAN": 3.28, "PBEsol": 3.44, "RPBE": 2.8, "r2SCAN+rVV10": 3.64}, {"member": "(1 0 0)", "note": "No wider cell was searched.", "r2SCAN": 3.57, "PBEsol": 3.66, "RPBE": 3.08, "r2SCAN+rVV10": 3.9}], "agreement": {"margin": 0.03, "all methods": {"on_each_member's_sign": {"agree": 4, "disagree": 0}, "on_each_pair's_order": {"agree": 5, "disagree": 0, "too_close_to_tell": 1}}, "PBEsol against r2SCAN": {"on_each_member's_sign": {"agree": 4, "disagree": 0}, "on_each_pair's_order": {"agree": 5, "disagree": 0, "too_close_to_tell": 1}, "mean_difference": 0.133, "mean_absolute_difference_as_percent_of_the_mean_size": 3.8, "mean_absolute_difference_in_changes_between_members_as_percent_of_their_mean_size": 25.4}, "RPBE against r2SCAN": {"on_each_member's_sign": {"agree": 4, "disagree": 0}, "on_each_pair's_order": {"agree": 5, "disagree": 0, "too_close_to_tell": 1}, "mean_difference": -0.477, "mean_absolute_difference_as_percent_of_the_mean_size": 13.8, "mean_absolute_difference_in_changes_between_members_as_percent_of_their_mean_size": 7.9}, "r2SCAN+rVV10 against r2SCAN": {"on_each_member's_sign": {"agree": 4, "disagree": 0}, "on_each_pair's_order": {"agree": 5, "disagree": 0, "too_close_to_tell": 1}, "mean_difference": 0.345, "mean_absolute_difference_as_percent_of_the_mean_size": 10.0, "mean_absolute_difference_in_changes_between_members_as_percent_of_their_mean_size": 8.8}}}, {"quantity": "the rigid work of separation, in J/m²", "methods_and_checks": ["The work of separation is the energy to part the crystal at a cut, per unit area, and so is the sum of the two new faces' energies. The rigid one moves the two sides apart with no atom relaxed, and the traction is its slope with the opening. r²SCAN relaxed a member in VASP 6.6.1 (a patched build), and any other functional is a single point on its structures, strained to its own lattice but for HSE06 and r²SCAN+rVV10. The main method missed its check against published measurements, most of them taken from abstracts or at second hand: Griffith's toughness was off by 64% (1.3 MPa√m) at the median of 12 measured planes of metallic crystals, and too low in 9, as plastic flow adds to the real one, and the order was right in 60% of the pairs whose measurements differ by over 30%. The plane of lowest toughness was one that is seen to cleave most readily in 36 of 47 crystals."], "members": [{"member": "(0 0 1)", "note": "From either of two starts, a single point for PBEsol's value kept under half the moments of the state that it repeats, so it may be another magnetic state's. From either of two starts, a single point for RPBE's value kept under half the moments of the state that it repeats, so it may be another magnetic state's. r²SCAN gave the host's atoms at the faces moments of up to 0.12 μB, though the crystal isn't a magnet. It tends to overstate metals' magnetism.", "r2SCAN": 3.46, "PBEsol": 3.56, "RPBE": 2.98, "r2SCAN+rVV10": 3.8}, {"member": "(1 0 1)", "r2SCAN": 3.93, "PBEsol": 4.0, "RPBE": 3.38, "r2SCAN+rVV10": 4.27}, {"member": "(1 1 0)", "note": "No wider cell was searched. From either of two starts, a single point for PBEsol's value kept under half the moments of the state that it repeats, so it may be another magnetic state's. r²SCAN gave the host's atoms at the faces moments of up to 0.18 μB, though the crystal isn't a magnet. It tends to overstate metals' magnetism.", "r2SCAN": 3.82, "PBEsol": 3.96, "RPBE": 3.3, "r2SCAN+rVV10": 4.18}, {"member": "(1 0 0)", "note": "No wider cell was searched.", "r2SCAN": 3.63, "PBEsol": 3.72, "RPBE": 3.14, "r2SCAN+rVV10": 3.97}], "agreement": {"margin": 0.03, "all methods": {"on_each_member's_sign": {"agree": 4, "disagree": 0}, "on_each_pair's_order": {"agree": 6, "disagree": 0}}, "PBEsol against r2SCAN": {"on_each_member's_sign": {"agree": 4, "disagree": 0}, "on_each_pair's_order": {"agree": 6, "disagree": 0}, "mean_difference": 0.1, "mean_absolute_difference_as_percent_of_the_mean_size": 2.7, "mean_absolute_difference_in_changes_between_members_as_percent_of_their_mean_size": 13.8}, "RPBE against r2SCAN": {"on_each_member's_sign": {"agree": 4, "disagree": 0}, "on_each_pair's_order": {"agree": 6, "disagree": 0}, "mean_difference": -0.51, "mean_absolute_difference_as_percent_of_the_mean_size": 13.7, "mean_absolute_difference_in_changes_between_members_as_percent_of_their_mean_size": 15.0}, "r2SCAN+rVV10 against r2SCAN": {"on_each_member's_sign": {"agree": 4, "disagree": 0}, "on_each_pair's_order": {"agree": 6, "disagree": 0}, "mean_difference": 0.345, "mean_absolute_difference_as_percent_of_the_mean_size": 9.3, "mean_absolute_difference_in_changes_between_members_as_percent_of_their_mean_size": 3.8}}}, {"quantity": "the peak of the rigid traction, in GPa", "methods_and_checks": ["The work of separation is the energy to part the crystal at a cut, per unit area, and so is the sum of the two new faces' energies. The rigid one moves the two sides apart with no atom relaxed, and the traction is its slope with the opening. r²SCAN relaxed a member in VASP 6.6.1 (a patched build), and any other functional is a single point on its structures, strained to its own lattice but for HSE06 and r²SCAN+rVV10. The main method missed its check against published measurements, most of them taken from abstracts or at second hand: Griffith's toughness was off by 64% (1.3 MPa√m) at the median of 12 measured planes of metallic crystals, and too low in 9, as plastic flow adds to the real one, and the order was right in 60% of the pairs whose measurements differ by over 30%. The plane of lowest toughness was one that is seen to cleave most readily in 36 of 47 crystals."], "members": [{"member": "(0 0 1)", "note": "From either of two starts, a single point for PBEsol's value kept under half the moments of the state that it repeats, so it may be another magnetic state's. From either of two starts, a single point for RPBE's value kept under half the moments of the state that it repeats, so it may be another magnetic state's. r²SCAN gave the host's atoms at the faces moments of up to 0.12 μB, though the crystal isn't a magnet. It tends to overstate metals' magnetism.", "r2SCAN": 21.2, "PBEsol": 21.1, "RPBE": 18.8, "r2SCAN+rVV10": 21.8}, {"member": "(1 0 1)", "r2SCAN": 25.1, "PBEsol": 24.2, "RPBE": 21.7, "r2SCAN+rVV10": 25.7}, {"member": "(1 1 0)", "note": "No wider cell was searched. From either of two starts, a single point for PBEsol's value kept under half the moments of the state that it repeats, so it may be another magnetic state's. r²SCAN gave the host's atoms at the faces moments of up to 0.18 μB, though the crystal isn't a magnet. It tends to overstate metals' magnetism.", "r2SCAN": 24.4, "PBEsol": 24.0, "RPBE": 21.3, "r2SCAN+rVV10": 25.0}, {"member": "(1 0 0)", "note": "No wider cell was searched.", "r2SCAN": 25.7, "PBEsol": 24.9, "RPBE": 22.3, "r2SCAN+rVV10": 26.3}], "agreement": {"margin": 0.3, "all methods": {"on_each_member's_sign": {"agree": 4, "disagree": 0}, "on_each_pair's_order": {"agree": 5, "disagree": 0, "too_close_to_tell": 1}}, "PBEsol against r2SCAN": {"on_each_member's_sign": {"agree": 4, "disagree": 0}, "on_each_pair's_order": {"agree": 5, "disagree": 0, "too_close_to_tell": 1}, "mean_difference": -0.55, "mean_absolute_difference_as_percent_of_the_mean_size": 2.3, "mean_absolute_difference_in_changes_between_members_as_percent_of_their_mean_size": 19.7}, "RPBE against r2SCAN": {"on_each_member's_sign": {"agree": 4, "disagree": 0}, "on_each_pair's_order": {"agree": 6, "disagree": 0}, "mean_difference": -3.07, "mean_absolute_difference_as_percent_of_the_mean_size": 12.8, "mean_absolute_difference_in_changes_between_members_as_percent_of_their_mean_size": 23.2}, "r2SCAN+rVV10 against r2SCAN": {"on_each_member's_sign": {"agree": 4, "disagree": 0}, "on_each_pair's_order": {"agree": 6, "disagree": 0}, "mean_difference": 0.6, "mean_absolute_difference_as_percent_of_the_mean_size": 2.5, "mean_absolute_difference_in_changes_between_members_as_percent_of_their_mean_size": 0.0}}}, {"quantity": "Griffith's toughness at its least, in MPa√m", "methods_and_checks": ["The work of separation is the energy to part the crystal at a cut, per unit area, and so is the sum of the two new faces' energies. The rigid one moves the two sides apart with no atom relaxed, and the traction is its slope with the opening. r²SCAN relaxed a member in VASP 6.6.1 (a patched build), and any other functional is a single point on its structures, strained to its own lattice but for HSE06 and r²SCAN+rVV10. The main method missed its check against published measurements, most of them taken from abstracts or at second hand: Griffith's toughness was off by 64% (1.3 MPa√m) at the median of 12 measured planes of metallic crystals, and too low in 9, as plastic flow adds to the real one, and the order was right in 60% of the pairs whose measurements differ by over 30%. The plane of lowest toughness was one that is seen to cleave most readily in 36 of 47 crystals."], "members": [{"member": "(0 0 1)", "note": "From either of two starts, a single point for PBEsol's value kept under half the moments of the state that it repeats, so it may be another magnetic state's. From either of two starts, a single point for RPBE's value kept under half the moments of the state that it repeats, so it may be another magnetic state's. r²SCAN gave the host's atoms at the faces moments of up to 0.12 μB, though the crystal isn't a magnet. It tends to overstate metals' magnetism.", "r2SCAN": 0.86}, {"member": "(1 0 1)", "r2SCAN": 0.89}, {"member": "(1 1 0)", "note": "No wider cell was searched. From either of two starts, a single point for PBEsol's value kept under half the moments of the state that it repeats, so it may be another magnetic state's. r²SCAN gave the host's atoms at the faces moments of up to 0.18 μB, though the crystal isn't a magnet. It tends to overstate metals' magnetism.", "r2SCAN": 0.87}, {"member": "(1 0 0)", "note": "No wider cell was searched.", "r2SCAN": 0.88}]}]}